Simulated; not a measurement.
{"formula": "TaNb4Rh5", "space_group": "P4/mmm", "property": "plasma frequency and Fermi velocity", "method": {"name": "r²SCAN", "program": "The DFT code and BoltzTraP2 26.3.1", "known_error": "In our tests on 28 metals, its plasma frequencies missed the measured ones by 13% in the median and were mostly too high, most of all in the magnets Fe and FeSn, at 1.7 and 2.6 times the measured."}, "notes": ["BoltzTraP2 interpolated the bands from 364 irreducible k-points. The sums over the Fermi surface are at 300 K, without spin–orbit coupling. The plasma frequency is Drude's, unscreened. All electrons are taken to have one mean free path λ, which isn't calculated. Correlations that make electrons heavier are left out."], "values": {"plasma_frequency_eV": 6.97, "rms_fermi_velocity_1e5_m_per_s": 6.12, "resistivity_times_mean_free_path_1e-16_ohm_m2": 6.55, "lowest_plasma_frequency_eV": 6.69, "highest_plasma_frequency_eV": 7.11, "resistivity_times_mean_free_path_along_best_axis_1e-16_ohm_m2": 6.07, "resistivity_times_mean_free_path_along_worst_axis_1e-16_ohm_m2": 7.79}, "structure": {"cell": {"a": 2.852, "c": 19.214}, "sites": [["Ta", "1a", 0, 0, 0], ["Nb", "2g", 0, 0, 0.1998], ["Nb", "2g", 0, 0, 0.3999], ["Rh", "1d", 0.5, 0.5, 0.5], ["Rh", "2h", 0.5, 0.5, 0.0984], ["Rh", "2h", 0.5, 0.5, 0.2998]], "relaxed_in": "r²SCAN", "starting_structure": "a calculated one from the Alexandria database"}, "ground_state": {"method": "r²SCAN", "program": "dft", "energy_above_hull_meV_per_atom": 17, "magnetic_order": "none"}, "notes_on_the_results": {"notes": ["The plasma frequency is 7.11 eV in the ab plane and 6.69 along c, with a root mean square of 6.97. On their own k-mesh, these sums have 0.78 states per eV and atom at the Fermi level.", "The resistivity times λ is 6.07 × 10⁻¹⁶ Ω m² in the ab plane and 7.79 along c, with a harmonic mean of 6.55."]}, "run_times": {"this_property": ["r²SCAN single point with band energies (10 atoms, 288 k-points, bands at 70 k-points): 17 s on 4 vCPUs (AMD EPYC).", "r²SCAN single point with band energies, 4 runs (10 atoms, 288 k-points): from 10 s (bands at 155 k-points) to 18 s (bands at 320 k-points) on 16 vCPUs (AMD EPYC), summing to 58 s.", "BoltzTraP2, band interpolation and Boltzmann transport, 3 runs (10 atoms, 15 bands): from 10 s (70 irreducible k-points) to 15 s (155 irreducible k-points) on 4 vCPUs (AMD EPYC), summing to 38 s.", "Together these used 19 vCPU-minutes."]}}